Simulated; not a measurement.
{"formula": "LaScAg2Sn2", "space_group": "P3m1", "property": "relaxed structure and formation energy", "method": {"name": "r²SCAN", "program": "dft", "known_error": "On alloys and other crystals with few anions or none in our tests, it missed measured formation enthalpies by 0.05 eV per atom and volumes by 1.5% on average. Its competing phases and elements may have used any of our builds. Put on one zero, their energies agreed within 0.13 meV per atom in nine of ten, but about one magnetic run in fifty ended in another state."}, "notes": ["DFT took every step of the relaxation. No distortion of lower symmetry was looked for, except any that an order of spins or orbitals brings, so the crystal may be unstable against one.", "The values with spin–orbit coupling rest on a further run, with no atom moved. All the others leave it out.", "The hull is built from a list of measured and predicted phases of these elements, in the same method. Most of those were relaxed by a learned potential and then loosely by DFT, which in a few left the potential's cell as it was.", "In our tests the cohesive energies of 22 transition metals missed by 0.4 eV per atom on average, and a compound carries its elements' errors in proportion.", "The states at the Fermi level are averaged over about 0.1 eV.", "A label such as Ag1 counts that element's sites, in the structure's order.", "r²SCAN puts grey tin, the reference for Sn, about 0.1 eV per atom too far below white tin, the metal (against the real difference in Mehl et al., arXiv:2010.07168). So a metal's formation energy can be about 0.1 eV too high for each Sn atom, as our fit to measured intermetallics also finds, with a wide scatter. That changes its energy above the hull only where elemental Sn is a competing phase."], "caution": "Some of these results are doubtful; see the notes after them.", "structure": {"cell": {"a": 4.686, "c": 7.623}, "sites": [["La", "1a", 0, 0, 0], ["Sc", "1a", 0, 0, 0.4952], ["Ag", "1b", "1/3", "2/3", 0.3303], ["Ag", "1c", "2/3", "1/3", 0.7398], ["Sn", "1b", "1/3", "2/3", 0.706], ["Sn", "1c", "2/3", "1/3", 0.2406]], "relaxed_in": "r²SCAN", "before_relaxation": {"source": "a calculated one from the Open Quantum Materials Database", "space_group": "P3m1", "cell": {"a": 4.719, "c": 7.452}, "sites": [["La", "1a", 0, 0, 0], ["Sc", "1a", 0, 0, 0.4969], ["Ag", "1b", "1/3", "2/3", 0.3222], ["Ag", "1c", "2/3", "1/3", 0.7537], ["Sn", "1b", "1/3", "2/3", 0.709], ["Sn", "1c", "2/3", "1/3", 0.2383]]}}, "values": {"formation_energy_eV_per_atom": -0.605, "energy_above_hull_meV_per_atom": 6, "cohesive_energy_eV_per_atom": 3.97, "band_gap_eV": 0.0, "states_at_fermi_level_per_eV_per_atom": 0.18, "unenhanced_sommerfeld_coefficient_mJ_per_K2_per_mol_of_atoms": 0.43, "density_g_per_cm3": 7.3, "volume_Å3_per_atom": 24.16, "magnetic_order": "none", "formation_energy_with_spin_orbit_eV_per_atom": -0.607, "band_gap_with_spin_orbit_eV": 0.0, "states_at_fermi_level_with_spin_orbit_per_eV_per_atom": 0.18, "dimensions_of_bonding": 3, "is_polar": true, "nearest_neighbours_Å": {"Ag–Sn": 2.72, "Sc–Ag": 2.98, "La–Sn": 3.27}, "neighbours": {"La": "6 Sn (3 at 3.27 and 3 at 3.51 Å), 6 Ag (3 at 3.35 and 3 at 3.70 Å) and 2 Sc at 3.77 and 3.85 Å", "Sc": "6 Ag (3 at 2.98 and 3 at 3.29 Å), 6 Sn (3 at 3.15 and 3 at 3.33 Å) and 2 La at 3.77 and 3.85 Å", "Ag1": "4 Sn (3 at 2.79 and 1 at 2.86 Å), 3 Sc at 2.98 Å and 3 La at 3.70 Å", "Ag2": "3 Sn at 2.72 Å, 3 Sc at 3.29 Å and 3 La at 3.35 Å", "Sn1": "4 Ag (3 at 2.72 and 1 at 2.86 Å), 3 Sc at 3.15 Å and 3 La at 3.51 Å", "Sn2": "3 Ag at 2.79 Å, 3 La at 3.27 Å and 3 Sc at 3.33 Å"}, "lowest_mixture_of_other_formulas": [{"formula": "LaAgSn", "space_group": "P6_3mc", "share_of_atoms": 0.5, "formation_energy_eV_per_atom": -0.722, "structure_is_by_analogy": true}, {"formula": "ScAgSn", "space_group": "P6_3mc", "share_of_atoms": 0.5, "formation_energy_eV_per_atom": -0.499, "structure_is_by_analogy": true}], "energy_above_that_mixture_meV_per_atom": 6}, "notes_on_the_results": {"notes": ["Started from a learned potential's guess instead, DFT relaxes the crystal into another form, which isn't clearly lower.", "The formation energy is relative to double hcp La, hcp Sc (ferromagnetic in r²SCAN, unlike the real metal; the moments lower that metal by about 40 meV per Sc atom), fcc Ag and grey Sn.", "The ScAgSn in the mixture lies 9 meV per atom below a measured form, which is in space group Ima2 (COD 4307155).", "Another structure of this formula, one from OQMD in space group P-3m1, lies 3 meV per atom below the crystal, which counts as a tie, and has nearly the same volume.", "No lower state came from starting with parallel or opposed spins.", "It has no gap, as the valence and conduction bands overlap, by at least 0.65 eV.", "With spin–orbit coupling it has no gap, as the valence and conduction bands overlap by at least 0.65 eV. Without it there is none, as they overlap by at least 0.65 eV. The two overlaps come from different k-points, so a change in them needn't all be the coupling's."]}, "run_times": {"relaxation_and_ground_state": ["The learned potential PET-MAD, first guess at the structure, which DFT may not use (6 atoms): 20 s on 4 vCPUs (AMD EPYC).", "r²SCAN single point, 13 runs: from 9 s (6 atoms, 288 k-points, light settings) to 38 s (12 atoms, 144 k-points, spin-polarised, light settings) on 4 vCPUs (AMD EPYC), summing to 3.9 min.", "r²SCAN single point, 4 runs (12 atoms, 144 k-points, spin-polarised, light settings): 20 to 26 s each on 16 vCPUs (AMD EPYC), summing to 94 s.", "r²SCAN relaxation, 3 runs (6 atoms): from 17 s (144 k-points, 6 steps) to 29 s (320 k-points, 8 steps) on 4 vCPUs (AMD EPYC), summing to 68 s.", "r²SCAN relaxation (6 atoms, 756 k-points, 4 steps): 15 s on 16 vCPUs (AMD EPYC).", "r²SCAN single point with band energies, 3 runs (6 atoms, 375 k-points): from 17 s (bands at 26 k-points) to 36 s (bands at 190 k-points) on 4 vCPUs (AMD EPYC), summing to 72 s.", "r²SCAN single point with band energies (6 atoms, 375 k-points, bands at 640 k-points): 29 s on 16 vCPUs (AMD EPYC).", "r²SCAN single point with density of states (6 atoms, 144 k-points, 1,152-point k-mesh for the density of states): 22 s on 4 vCPUs (AMD EPYC).", "r²SCAN+SOC single point with density of states (6 atoms, 144 k-points, 1,152-point k-mesh for the density of states): 15 s on 16 vCPUs (AMD EPYC).", "r²SCAN+SOC single point with band energies (6 atoms, 144 k-points, bands at 11 k-points): 29 s on 4 vCPUs (AMD EPYC).", "Together these used 70 vCPU-minutes."]}}